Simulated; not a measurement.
{"formula": "Bi2Ti2O7", "space_group": "C2/m", "property": "point defect", "of": {"defect": "interstitial H"}, "method": {"name": "DD-RSH-CAM supercell at one k-point, with the atoms held where r²SCAN left them after a search in PBEsol, and corrected for its size", "program": "Our DFT code for the hybrid's energies, with VASP 6.6.1 for the search and the defect's orbitals, our DFT code for the band gap and the permittivities, and pydefect 0.10.1 for the correction", "known_error": "Hydrogen's levels were 0.13 eV from measured ones on average in eight semiconductors, though in wide gaps it came out deep where a shallow state is also seen. Those checks against measurement, and any on this hybrid's levels in the notes, took its energies from VASP, and weren't repeated with our DFT code's, which are used here."}, "notes": ["Charges from +1 to −1 were calculated, in a supercell of 66 atoms whose images lie 9.7 Å apart. There, at one mean-value k-point, away from Γ, VASP relaxed eleven defect structures with PBEsol, and then, with r²SCAN, the best at each charge that the defect held. A relaxation stops, often at its first step in the second functional, once it is predicted to gain under 4 meV more in the first or 8 meV in the second, and that gain is counted. One that runs out of steps may have up to 50 meV left. The size correction (after Kumagai and Oba) uses a static permittivity of 14 to 42 by axis.", "Only its likeliest places were calculated, so a lower one may have been missed. Only the nearest neighbours are listed, so longer bonds may be left out.", "The remaining notes are on the crystal's structure and ground state.", "With spin–orbit coupling a gap in r²SCAN is usually too narrow, so it needn't be nearer the real one than the gap without."], "caution": "Some of these results are doubtful; see the notes after them.", "structure": {"cell": {"a": 7.598, "b": 8.203, "c": 5.18, "beta": 96.2}, "sites": [["Bi", "4g", 0, 0.2845, 0], ["Ti", "4i", 0.2391, 0, 0.4594], ["O", "2c", 0, 0, 0.5], ["O", "4i", 0.3922, 0, 0.7719], ["O", "8j", 0.2254, 0.3279, 0.7408]], "relaxed_in": "r²SCAN", "starting_structure": "a calculated one from the Alexandria database"}, "values": {"host_band_gap_eV": 4.49, "stable_charges": [1, 0, -1], "transition_levels": [{"charges": "+1/0", "above_valence_band_eV": 3.56, "below_conduction_band_eV": 0.93}, {"charges": "0/-1", "above_valence_band_eV": 4.06, "below_conduction_band_eV": 0.42}]}, "ground_state": {"method": "r²SCAN", "program": "our DFT code", "energy_above_hull_meV_per_atom": 47, "magnetic_order": "none"}, "notes_on_the_results": {"notes": ["VASP then ran DD-RSH-CAM on four of the defect's structures and on the perfect cell, with the atoms held. Those are the states that were stable in r²SCAN or might become so, and the hybrid hasn't tested any other charge. The valence-band top is the perfect cell's highest level, moved by r²SCAN's step from its k-point to the true top, and the gap of 4.5 eV is DD-RSH-CAM's by our DFT code. These values leave out spin–orbit coupling, which narrows the ground state's gap by 0.32 eV. DD-RSH-CAM's share of exact exchange falls from 100% at short range to 20% at long range, which is the inverse of the crystal's electronic permittivity, and is half way between at 0.4 Å. Where a band edge is made of d levels whose shell isn't full, DD-RSH-CAM's gap can be far too wide: by 1 to 3 eV in the monoxides from MnO to NiO (Liu et al., 2020, J. Phys.: Condens. Matter 32, 015502). In our tests it is 0.7 eV too wide in TiO₂, whose shell is empty, and in LiCoO₂, whose cobalt has no moment, it is 6.5 eV where HSE06 gives 4.2. Our DFT code then ran each of VASP's DD-RSH-CAM supercells again, with its own PAW files, starting from VASP's spins, and sought no other spin. The hybrid's energies and forces, the potentials for its size corrections and the perfect cell's levels are all our DFT code's. VASP's runs give only the shapes and heights of the defect's orbitals, which decide whether a state counts, and the atoms' shares of the spin.", "As the Fermi level rises through the gap, the defect's charge goes from +1 to 0, then −1. (+1/0) lies 3.56 eV above the valence-band top and 0.93 eV below the conduction-band bottom. (0/−1) lies 4.06 eV above the valence-band top and 0.42 eV below the conduction-band bottom.", "Counting from the valence-band top, the study from r²SCAN's energies, in HSE06's gap of 3.9 eV, has (+1/−1) at 2.89 eV. That puts (+1/−1) 0.96 eV below HSE06's conduction-band bottom.", "At a charge of +1, it has 1 O at 1.02 Å. At a charge of 0, with one unpaired electron and 93% of the atoms' spin on one Ti, it has 1 O at 1.00 Å. At a charge of −1, it has 2 Ti at 2.10 to 2.14 Å and 1 O at 2.32 Å, and one O atom has moved 1.0 Å away from it.", "At a charge of 0, DD-RSH-CAM leaves a force of 1.2 eV/Å, net of any in the perfect cell, on an atom, so that state might gain up to some tenths of an eV by relaxing.", "The remaining notes are on the crystal's structure and ground state.", "Another structure of this formula, one from the Materials Project in space group Pna2_1, lies 29 meV per atom below the crystal.", "Without spin–orbit coupling, a wide gap in r²SCAN of an oxide of Bi is typically within about 10% of the measured edge of absorption."]}, "run_times": {"this_property": ["Our DFT code, r²SCAN DFPT permittivity and Born charges with their ground state (11 atoms, 54 k-points, further k-points of its own for the field's response): 11 s on 16 vCPUs (AMD EPYC).", "Our DFT code, RPA@r²SCAN dielectric matrix at one q-point with its ground state (11 atoms, 3 k-points, 669 empty bands, 150 eV screening cutoff): 9 s on 16 vCPUs (AMD EPYC).", "Our DFT code, DD-RSH-CAM single point (11 atoms, 36 k-points): 39 s on 16 vCPUs (AMD EPYC).", "Our DFT code, DD-RSH-CAM's screened stand-in single point with band energies (11 atoms, 36 k-points, bands at 4 k-points): 67 s on 16 vCPUs (AMD EPYC).", "Our DFT code, r²SCAN single point (11 atoms, 54 k-points): 7 s on 4 vCPUs (AMD EPYC).", "Our DFT code, HSE06 single point with band energies (11 atoms, 36 k-points, bands at 4 k-points): 45 s on 16 vCPUs (AMD EPYC).", "Our DFT code, r²SCAN single point with band energies (11 atoms, 128 k-points, bands at 4 k-points): 8 s on 4 vCPUs (AMD EPYC).", "Our DFT code, r²SCAN DFPT Γ-point phonons, permittivity and Born charges with their ground state (11 atoms, 54 k-points, further k-points of its own for the field's response): 20 s on 16 vCPUs (AMD EPYC).", "pydefect, finite-size charge corrections, 21 runs: 2 to 6 s each on 4 vCPUs, summing to 63 s.", "Our DFT code, DD-RSH-CAM single point of a supercell, 5 runs (1 k-point): from 3.8 min (67 atoms) to 30 min (67 atoms, spin-polarised) on 4 vCPUs (Intel Xeon), summing to 78 min.", "Its runs, timed or not, include those on the perfect crystal, and the semilocal search for the defect's structures."]}}